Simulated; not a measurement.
{"formula": "Ti2Pd", "space_group": "Cmcm", "property": "electric field gradients and quadrupole couplings", "method": {"name": "r²SCAN", "program": "our DFT code", "known_error": "In our tests on 74 crystals, none a known magnet or with a U, 83 quadrupole couplings lay typically 10% from the measured ones, but small ones can be far off, and in four salts with nearly degenerate d orbitals Fe's Mössbauer splittings were mostly 1.6 to 3 times too large."}, "notes": ["The gradients are for atoms at rest. Vzz is the tensor's principal value of largest size. A coupling is the size of eQVzz/h, for the isotope's tabulated quadrupole moment Q (Stone, IAEA, INDC(NDS)-0833, 2021). A site's number counts its element's sites in the structure's order.", "The gradient at Pd is what is left of large parts that cancel. In our repeats of gradients over 0.3 × 10²¹ V/m² that passed our other checks, our DFT code's and VASP's sizes differed by over a quarter at 3 of 36 sites of Pd and 12 of 55 of Pt.", "The gradients are those of the magnetic state, whose order, uneven filling of the orbitals or slight distortion can give a site a gradient or an asymmetry that the structure's symmetry forbids. Where it makes a site's atoms differ, the largest is given. An NQR line leaves out the hyperfine field of that order, which would split it.", "The remaining notes are on the crystal's structure and ground state.", "r²SCAN can give a metal moments that are too large, or that the real one lacks, and can choose the wrong order."], "caution": "Some of these results are doubtful; see the notes after them.", "values": {"sites": {"Ti1": {"Vzz_1e21_V_per_m2": 1.51, "asymmetry": 0.96, "Vzz_axis": "along a (towards a neighbouring Ti)", "isotope": "49Ti", "quadrupole_coupling_size_MHz": 8.99, "highest_NQR_line_MHz": 1.74}, "Ti2": {"Vzz_1e21_V_per_m2": 1.8, "asymmetry": 0.14, "Vzz_axis": "along c", "isotope": "49Ti", "quadrupole_coupling_size_MHz": 10.8, "highest_NQR_line_MHz": 2.3}, "Pd": {"Vzz_1e21_V_per_m2": -0.65, "asymmetry": 0.69, "isotope": "105Pd", "quadrupole_coupling_size_MHz": 10.4, "highest_NQR_line_MHz": 2.89}}}, "structure": {"cell": {"a": 2.84, "b": 14.902, "c": 4.568}, "sites": [["Ti", "4c", 0, 0.1052, 0.25], ["Ti", "4c", 0, 0.7805, 0.25], ["Pd", "4c", 0, 0.4435, 0.25]], "relaxed_in": "r²SCAN", "starting_structure": "a calculated one from the Open Quantum Materials Database"}, "ground_state": {"method": "r²SCAN", "program": "our DFT code", "energy_above_hull_meV_per_atom": 97, "magnetic_order": "antiferromagnetic"}, "notes_on_the_results": {"notes": ["At Pd, a coarser mesh of k-points may change the gradient by up to a quarter, or by 0.04 × 10²¹ V/m² where it is small.", "Where the asymmetry is near 1, Vzz's sign and axis say little.", "The remaining notes are on the crystal's structure and ground state.", "The crystal lies 97 meV per atom above another structure of this formula, a measured one (COD 1522585) in space group I4/mmm."]}, "run_times": {"this_property": ["Our DFT code, r²SCAN single point with electric field gradients, 2 runs (12 atoms, spin-polarised): 31 s (486 k-points) and 74 s (960 k-points) on 16 vCPUs (Intel Xeon)."]}}